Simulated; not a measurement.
{"material": "Fm-3m PtSn₂(110) on Cmcm ZrSi₂(010)", "family": "joints between two conductors", "design": {"substrate": "ZrSi2", "film": "PtSn2", "fit": 1}, "method": "One abrupt interface between two stoichiometric slabs in vacuum, at 0 K, with the film strained to the substrate. Indices are on the axes of each space group's standard setting. Each crystal was relaxed beforehand in r²SCAN+rVV10 in VASP. The learned potential PET-MAD ranked its faces and endings, and with D3 chose the arrangement, and but for magnetic metals and some other magnets set the film's thinning and inner displacements and each slab's far face, which DFT holds as they are. r²SCAN+rVV10 in our DFT code (PAW, 480 eV, dipole correction) relaxed up to 6 Å on each side of the interface, and the same atoms of each slab alone, for up to three pairs of endings. The values are those of the pair with the highest work of separation less the cost of its two cuts, which is the potential's less what the bare slabs gain in DFT.", "check_against_measurements": {"summary": "The works were compared with published values for 30 pairs. The 6 pairs of solid elements, whose values rest on estimated surface energies, were 0.27 J/m² off (root mean square), but the 24 of a metal on a carbide, nitride or boride, mostly measured as liquid drops and then raised by 28% (the median by which the solid metals' calculated surface energies exceed their liquids' measured surface tensions), were 1.3 J/m² too high on average, and their differences hardly beat predicting none (1.15 against 1.26 J/m²). The work functions of 41 faces, nearly all of elements, were 0.31 eV off, and 0.11 eV too low on average. Works between other compounds, and the distance, are unchecked. About a fifth of the library was added after this comparison: most of its magnets, ordered alloys and semimetals, every crystal of over 24 atoms, and those with Pr, Nd or a noble gas.", "properties": {"work of separation": {"bar": "missed, with an error in a change of 1.18 J/m², against a bar of 0.45 and 1.44 for predicting no change", "least_change_taken_as_resolved": "1.45 J/m²"}, "contact potential": {"bar": "missed, with an error in a change of 0.41 eV, against a bar of 0.30 and 0.82 for predicting no change", "least_change_taken_as_resolved": "0.45 eV"}}}, "warnings": ["Nothing tests how far the two crystals would react in time, or whether this interface could be grown. Other faces, endings or oxygen contents can give very different values."], "substrate": {"formula": "ZrSi2", "space_group": "Cmcm", "lattice_lengths_A": [3.682, 14.811, 3.664], "face": "(010)", "cells_in_the_ending": 1, "outer_planes_before_relaxing": "Zr, Si at 0.8 Å, Si at 2.3 Å", "on_the_relaxed_bare_face": "each element's outermost atom lies at a depth of 0.0 Å for Zr and 0.3 Å for Si", "bare_work_function_eV": 3.41}, "film": {"formula": "PtSn2", "space_group": "Fm-3m", "lattice_lengths_A": [6.455, 6.455, 6.455], "face": "(110)", "cells_in_the_ending": 1, "outer_planes_before_relaxing": "PtSn₂, PtSn₂ at 2.3 Å", "on_the_relaxed_bare_face": "each element's outermost atom lies at a depth of 0.0 Å for Sn and 0.4 Å for Pt", "note": "The lattice lengths are the unstrained crystal's, and the bare levels the strained film's.", "bare_work_function_eV": 4.56}, "fit": "4 cells of PtSn₂(110) on 9 of ZrSi₂(010), with [1-11] along [100], in 121.4 Å² and 180 atoms; the film is strained by +4.3% and −1.2% in the plane and −1.5% along its normal", "values": {"work_of_separation_J_per_m2": 2.23, "shortest_distance_across_A": 2.73, "contact_potential_eV": 1.15}, "standard_errors": {}, "definitions": {"work_of_separation_J_per_m2": "The energy to part the interface into two relaxed slabs, with the film still strained.", "shortest_distance_across_A": "The shortest distance between an atom of the substrate and one of the film.", "contact_potential_eV": "The film's work function less the substrate's, on the bare faces that join."}, "search": ["the learned potential PET-MAD, with D3's dispersion, relaxed 30 placings of 3 pairs of endings, and has a work of separation of 2.31 J/m² for this one", "ZrSi₂ ends, before relaxing and in one cell of its face, in Zr, Si at 0.8 Å, Si at 2.3 Å", "PtSn₂ ends, before relaxing and in one cell of its face, in PtSn₂, PtSn₂ at 2.3 Å"], "other_endings": ["in the same DFT with ZrSi₂ ending in Si, Zr at 0.8 Å, Si₂ at 2.9 Å, which ranks 0.25 J/m² behind: contact potential +0.28 eV and work of separation 1.84 J/m², with a bare work function of 4.28 eV for ZrSi₂ and Pt–Si nearest across (its joined cell's furthest atom, of Pt, moved 0.55 Å)", "in the same DFT with ZrSi₂ ending in Si₂, Zr at 2.1 Å, Si at 2.9 Å, which ranks 0.34 J/m² behind: contact potential −0.87 eV and work of separation 1.87 J/m², with a bare work function of 5.44 eV for ZrSi₂ and Pt–Si nearest across (its joined cell's furthest atom, of Sn, moved 0.35 Å)"], "bonding": "shortest distance across 2.73 Å (Pt–Zr, the film's atom first); contacts within 1.17 times their covalent radii and 0.7 Å of both atoms' shortest: Pt–Zr 4.1 per nm² at 2.73–3.17 Å, Sn–Zr 8.2 per nm² at 2.87–3.18 Å", "structure": {"cell_A": [[0.0, 11.046, 0.0], [-10.991, -3.682, 0.0], [0.0, 0.0, 40.32]], "symbols": "Si Si Zr Si Si Zr Si Si Zr Si Si Zr Si Si Zr Si Si Zr Si Si Zr Si Si Zr Si Si Zr Si Si Zr Si Si Zr Si Si Zr Si Si Zr Si Si Zr Si Si Zr Si Si Zr Si Si Zr Si Si Zr Si Si Zr Si Si Zr Si Si Zr Si Si Zr Si Si Zr Si Si Zr Si Si Zr Si Si Zr Si Si Zr Si Si Zr Si Si Zr Si Si Zr Si Si Zr Si Si Zr Si Si Zr Si Si Zr Si Si Zr Si Si Zr Pt Sn Sn Pt Sn Sn Pt Sn Sn Pt Sn Sn Pt Sn Sn Pt Sn Sn Pt Sn Sn Pt Sn Sn Pt Sn Sn Pt Sn Sn Pt Sn Sn Pt Sn Sn Pt Sn Sn Pt Sn Sn Pt Sn Sn Pt Sn Sn Pt Sn Sn Pt Sn Sn Pt Sn Sn Pt Sn Sn Pt Sn Sn Pt Sn Sn Pt Sn Sn Pt Sn Sn", "substrate_atoms": 108, "positions_from_the_learned_potential_A": [[-6.42, 1.84, 6.95], [-4.58, 0.0, 6.95], [-4.58, 1.84, 9.12], [-6.41, -0.0, 9.87], [-4.58, 3.68, 11.42], [-6.41, 1.84, 12.22], [-6.41, 3.68, 14.36], [-4.58, 1.84, 14.36], [-4.58, -0.0, 16.48], [-6.43, 1.84, 17.31], [-4.53, 1.88, 18.81], [-6.36, 3.66, 19.43], [-6.42, 5.52, 6.95], [-4.58, 3.68, 6.95], [-4.58, 5.52, 9.12], [-6.41, 3.68, 9.87], [-4.58, 7.36, 11.42], [-6.41, 5.52, 12.22], [-6.41, 7.36, 14.36], [-4.58, 5.52, 14.36], [-4.57, 3.68, 16.48], [-6.41, 5.53, 17.34], [-4.57, 5.52, 18.94], [-6.44, 7.34, 19.6], [-6.42, -1.85, 6.95], [-4.58, 7.36, 6.95], [-4.58, 9.2, 9.12], [-6.41, 7.36, 9.87], [-4.58, -0.0, 11.42], [-6.41, -1.84, 12.22], [-6.41, -0.0, 14.36], [-4.58, 9.21, 14.36], [-4.59, 7.36, 16.48], [-6.43, -1.85, 17.29], [-4.62, 9.17, 18.81], [-6.31, 0.04, 19.49], [-2.75, 1.84, 6.95], [-0.91, 0.0, 6.95], [-0.92, 1.84, 9.12], [-2.75, -0.0, 9.87], [-0.92, 3.68, 11.42], [-2.75, 1.84, 12.22], [-2.75, 3.68, 14.36], [-0.92, 1.84, 14.36], [-0.91, -0.01, 16.48], [-2.73, 1.84, 17.28], [-0.95, 1.81, 18.87], [-2.69, 3.71, 19.59], [-2.75, 5.52, 6.95], [-0.91, 3.68, 6.95], [-0.92, 5.52, 9.12], [-2.75, 3.68, 9.87], [-0.92, 7.36, 11.42], [-2.75, 5.52, 12.22], [-2.75, 7.36, 14.36], [-0.92, 5.52, 14.36], [-0.91, 3.69, 16.49], [-2.75, 5.52, 17.33], [-0.9, 5.55, 18.89], [-2.78, 7.38, 19.43], [-2.75, 9.2, 6.95], [-0.91, 7.36, 6.95], [-0.92, 9.2, 9.12], [-2.75, 7.36, 9.87], [-0.92, -0.0, 11.42], [-2.75, 9.21, 12.22], [-2.75, -0.0, 14.36], [-0.92, 9.21, 14.36], [-0.9, 7.36, 16.5], [-2.73, 9.21, 17.31], [-0.92, 9.22, 18.98], [-2.84, -0.04, 19.51], [-10.08, -1.85, 6.95], [-8.24, 7.36, 6.95], [-8.24, -1.84, 9.12], [-10.08, 7.36, 9.87], [-8.24, -0.0, 11.42], [-10.07, -1.84, 12.22], [-10.07, -0.0, 14.36], [-8.24, -1.84, 14.36], [-8.25, 7.35, 16.49], [-10.07, -1.84, 17.32], [-8.21, -1.81, 18.89], [-10.11, -0.04, 19.49], [-10.08, 1.84, 6.95], [-8.24, 0.0, 6.95], [-8.24, 1.84, 9.12], [-10.08, -0.0, 9.87], [-8.24, 3.68, 11.42], [-10.07, 1.84, 12.22], [-10.07, 3.68, 14.36], [-8.24, 1.84, 14.36], [-8.24, 0.0, 16.48], [-10.05, 1.85, 17.38], [-8.24, 1.83, 18.98], [-10.07, 3.69, 19.72], [-10.08, 5.52, 6.95], [-8.24, 3.68, 6.95], [-8.24, 5.52, 9.12], [-10.08, 3.68, 9.87], [-8.24, 7.36, 11.42], [-10.07, 5.52, 12.22], [-10.07, 7.36, 14.36], [-8.24, 5.52, 14.36], [-8.25, 3.69, 16.5], [-10.09, 5.51, 17.38], [-8.25, 5.5, 18.9], [-10.05, 7.4, 19.49], [-0.38, 0.02, 33.08], [-0.35, 2.81, 33.36], [-8.65, -2.77, 33.37], [-7.25, 7.38, 30.98], [-9.94, 6.47, 31.04], [-1.81, 0.93, 31.05], [-0.38, 0.02, 28.79], [-0.36, 2.8, 28.79], [-8.65, -2.76, 28.79], [-7.25, 7.38, 26.55], [-9.97, 6.48, 26.55], [-1.78, 0.92, 26.55], [-0.43, 0.03, 24.34], [-0.32, 2.79, 24.35], [-8.7, -2.74, 24.36], [-7.33, 7.37, 22.21], [-9.98, 6.38, 22.18], [-1.64, 0.97, 21.97], [-8.62, 0.02, 33.08], [-8.6, 2.81, 33.36], [-5.91, 0.92, 33.37], [-4.51, 0.02, 30.98], [-7.19, -0.9, 31.04], [-10.06, 0.93, 31.05], [-8.63, 0.02, 28.79], [-8.6, 2.8, 28.79], [-5.9, 0.92, 28.79], [-4.5, 0.02, 26.55], [-7.23, -0.89, 26.55], [-10.02, 0.92, 26.55], [-8.59, 0.01, 24.34], [-8.46, 2.76, 24.42], [-5.87, 0.9, 24.26], [-4.5, 0.01, 22.07], [-7.32, -0.94, 22.02], [-10.01, 1.02, 22.16], [-3.13, 7.38, 33.08], [-3.1, -0.87, 33.36], [-0.41, 8.28, 33.37], [-10.0, 3.7, 30.98], [-1.7, 6.47, 31.04], [-4.56, 8.3, 31.05], [-3.13, 7.38, 28.79], [-3.1, -0.89, 28.79], [-0.41, 8.29, 28.79], [-10.0, 3.7, 26.55], [-1.73, 6.48, 26.55], [-4.53, 8.29, 26.55], [-3.17, 7.38, 24.29], [-3.14, -0.86, 24.25], [-0.55, 8.33, 24.42], [-10.0, 3.69, 22.48], [-1.65, 6.49, 21.98], [-4.46, 8.32, 21.86], [-5.87, 3.7, 33.08], [-5.85, 6.49, 33.36], [-3.16, 4.6, 33.37], [-1.76, 3.7, 30.98], [-4.45, 2.79, 31.04], [-7.31, 4.62, 31.05], [-5.88, 3.7, 28.79], [-5.85, 6.48, 28.79], [-3.16, 4.61, 28.79], [-1.76, 3.7, 26.55], [-4.48, 2.8, 26.55], [-7.28, 4.61, 26.55], [-5.83, 3.7, 24.29], [-5.83, 6.48, 24.26], [-3.16, 4.6, 24.24], [-1.67, 3.71, 22.17], [-4.58, 2.75, 21.86], [-7.36, 4.6, 22.0]], "relaxed_positions_A": [[-6.42, 1.84, 6.95], [-4.58, 0.0, 6.95], [-4.58, 1.84, 9.12], [-6.41, -0.0, 9.87], [-4.58, 3.68, 11.42], [-6.41, 1.84, 12.22], [-6.41, 3.68, 14.36], [-4.58, 1.84, 14.36], [-4.58, -0.0, 16.49], [-6.43, 1.85, 17.3], [-4.54, 1.86, 18.84], [-6.37, 3.67, 19.46], [-6.42, 5.52, 6.95], [-4.58, 3.68, 6.95], [-4.58, 5.52, 9.12], [-6.41, 3.68, 9.87], [-4.58, 7.36, 11.42], [-6.41, 5.52, 12.22], [-6.41, 7.36, 14.36], [-4.58, 5.52, 14.36], [-4.57, 3.69, 16.49], [-6.42, 5.52, 17.34], [-4.58, 5.52, 18.9], [-6.44, 7.34, 19.65], [-6.42, -1.85, 6.95], [-4.58, 7.36, 6.95], [-4.58, 9.2, 9.12], [-6.41, 7.36, 9.87], [-4.58, 0.0, 11.42], [-6.41, -1.84, 12.22], [-6.41, 0.0, 14.36], [-4.58, 9.21, 14.36], [-4.59, 7.36, 16.49], [-6.44, -1.85, 17.3], [-4.62, 9.18, 18.84], [-6.34, 0.04, 19.54], [-2.75, 1.84, 6.95], [-0.91, 0.0, 6.95], [-0.92, 1.84, 9.12], [-2.75, -0.0, 9.87], [-0.92, 3.68, 11.42], [-2.75, 1.84, 12.22], [-2.75, 3.68, 14.36], [-0.92, 1.84, 14.36], [-0.92, -0.01, 16.49], [-2.74, 1.85, 17.28], [-0.94, 1.83, 18.87], [-2.71, 3.71, 19.63], [-2.75, 5.52, 6.95], [-0.91, 3.68, 6.95], [-0.92, 5.52, 9.12], [-2.75, 3.68, 9.87], [-0.92, 7.36, 11.42], [-2.75, 5.52, 12.22], [-2.75, 7.36, 14.36], [-0.92, 5.52, 14.36], [-0.91, 3.69, 16.49], [-2.74, 5.53, 17.33], [-0.9, 5.54, 18.9], [-2.78, 7.37, 19.46], [-2.75, 9.2, 6.95], [-0.91, 7.36, 6.95], [-0.92, 9.2, 9.12], [-2.75, 7.36, 9.87], [-0.92, 0.0, 11.42], [-2.75, 9.21, 12.22], [-2.75, 0.0, 14.36], [-0.92, 9.21, 14.36], [-0.9, 7.36, 16.49], [-2.74, 9.2, 17.31], [-0.93, 9.2, 18.94], [-2.83, -0.04, 19.56], [-10.08, -1.85, 6.95], [-8.24, 7.36, 6.95], [-8.24, -1.84, 9.12], [-10.08, 7.36, 9.87], [-8.24, 0.0, 11.42], [-10.07, -1.84, 12.22], [-10.07, 0.0, 14.36], [-8.24, -1.84, 14.36], [-8.25, 7.35, 16.49], [-10.07, -1.84, 17.29], [-8.24, -1.83, 18.9], [-10.1, -0.03, 19.5], [-10.08, 1.84, 6.95], [-8.24, 0.0, 6.95], [-8.24, 1.84, 9.12], [-10.08, -0.0, 9.87], [-8.24, 3.68, 11.42], [-10.07, 1.84, 12.22], [-10.07, 3.68, 14.36], [-8.24, 1.84, 14.36], [-8.24, 0.01, 16.49], [-10.06, 1.85, 17.36], [-8.23, 1.84, 18.94], [-10.08, 3.69, 19.73], [-10.08, 5.52, 6.95], [-8.24, 3.68, 6.95], [-8.24, 5.52, 9.12], [-10.08, 3.68, 9.87], [-8.24, 7.36, 11.42], [-10.07, 5.52, 12.22], [-10.07, 7.36, 14.36], [-8.24, 5.52, 14.36], [-8.26, 3.69, 16.49], [-10.09, 5.52, 17.36], [-8.26, 5.51, 18.91], [-10.09, 7.39, 19.49], [-0.36, 0.02, 33.12], [-0.34, 2.81, 33.4], [-8.64, -2.77, 33.41], [-7.24, 7.38, 31.02], [-9.93, 6.47, 31.08], [-1.8, 0.93, 31.08], [-0.37, 0.02, 28.83], [-0.34, 2.8, 28.83], [-8.63, -2.76, 28.83], [-7.24, 7.38, 26.58], [-9.96, 6.48, 26.58], [-1.76, 0.92, 26.58], [-0.36, 0.04, 24.38], [-0.34, 2.8, 24.37], [-8.66, -2.74, 24.39], [-7.23, 7.35, 22.28], [-9.88, 6.42, 22.18], [-1.61, 0.97, 22.01], [-8.6, 0.02, 33.12], [-8.58, 2.81, 33.4], [-5.89, 0.91, 33.41], [-4.49, 0.02, 31.02], [-7.18, -0.9, 31.08], [-10.04, 0.93, 31.08], [-8.61, 0.02, 28.83], [-8.58, 2.8, 28.83], [-5.89, 0.92, 28.83], [-4.49, 0.02, 26.58], [-7.21, -0.89, 26.58], [-10.01, 0.92, 26.58], [-8.62, 0.0, 24.39], [-8.46, 2.75, 24.44], [-5.84, 0.89, 24.28], [-4.48, 0.0, 22.09], [-7.29, -0.94, 22.08], [-10.06, 0.99, 22.18], [-3.11, 7.38, 33.12], [-3.08, -0.87, 33.4], [-0.39, 8.28, 33.41], [-9.99, 3.7, 31.02], [-1.68, 6.47, 31.08], [-4.54, 8.3, 31.08], [-3.11, 7.38, 28.83], [-3.09, -0.89, 28.83], [-0.39, 8.29, 28.83], [-9.98, 3.7, 26.58], [-1.71, 6.48, 26.58], [-4.51, 8.29, 26.58], [-3.12, 7.38, 24.37], [-3.12, -0.85, 24.27], [-0.52, 8.33, 24.43], [-9.99, 3.7, 22.46], [-1.68, 6.5, 22.03], [-4.41, 8.32, 21.89], [-5.86, 3.7, 33.12], [-5.83, 6.49, 33.4], [-3.14, 4.6, 33.41], [-1.74, 3.7, 31.02], [-4.43, 2.78, 31.08], [-7.29, 4.61, 31.08], [-5.86, 3.7, 28.83], [-5.84, 6.48, 28.83], [-3.14, 4.6, 28.83], [-1.74, 3.7, 26.58], [-4.46, 2.8, 26.58], [-7.26, 4.6, 26.58], [-5.85, 3.7, 24.37], [-5.76, 6.48, 24.32], [-3.19, 4.58, 24.28], [-1.73, 3.73, 22.21], [-4.62, 2.73, 21.88], [-7.31, 4.58, 22.06]], "largest_force_eV_per_A": 0.021}, "run_times": ["structure search with the learned potential PET-MAD and D3 (180 atoms): 301 s on 16 vCPUs (AMD EPYC).", "r²SCAN+rVV10 relaxation of a slab in our DFT code, 7 runs (72 to 180 atoms): 66 to 781 s each on 16 vCPUs (AMD EPYC, Intel Xeon).", "r²SCAN+rVV10 single point of a slab in our DFT code, 3 runs (180 atoms): 258 to 552 s each on 60 vCPUs (Intel Xeon).", "r²SCAN+rVV10 single point of a slab in our DFT code, 4 runs (72 to 108 atoms): 41 to 236 s each on 16 vCPUs (AMD EPYC, Intel Xeon)."]}